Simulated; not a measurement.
{"material": "amorphous Si₆₆Zn₃₄ oxide", "nominal_atomic_percent": {"O": 62.41, "Si": 24.81, "Zn": 12.78}, "how_its_cells_were_made": "The learned potential PET-MAD-S 1.6 cooled 6 melts of about 101 atoms (starting temperature 3700 to 4300 K) at 81 to 95 K/ps, with its pressure corrected to DFT's, to 45% of their starting temperature, and then to 300 K in a few ps. VASP, in r²SCAN+rVV10 without spin, then relaxed each glass's atoms and volume at 0 K. Springs kept the hot anions from pairing. So fast a quench leaves more disorder than a real glass has, and the composition may really crystallise or unmix.", "cell": "Number 2 of 6. One cell's values scatter about the glass's.", "atoms_in_the_cell": {"O": 63, "Si": 25, "Zn": 13}, "structure": {"method": "A learned potential's quench, last relaxed in r²SCAN+rVV10 by our DFT code.", "cubic_cell_side_angstrom": 11.068, "positions_angstrom": {"O": [[6.76, 6.47, 3.22], [3.31, 9.43, 2.73], [9.65, 5.79, 7.79], [7.65, 7.47, 5.42], [0.4, 4.17, 10.04], [9.0, 8.4, 7.38], [4.14, 5.16, 0.94], [1.71, 1.85, 10.62], [3.49, 0.05, 9.76], [4.39, 2.95, 3.16], [1.16, 10.33, 10.77], [10.42, 0.63, 0.95], [0.72, 10.14, 7.7], [7.92, 10.65, 2.15], [8.65, 7.47, 9.74], [2.59, 4.22, 4.57], [8.83, 3.08, 3.36], [6.65, 2.19, 4.36], [5.37, 6.13, 5.38], [4.84, 0.4, 3.33], [3.84, 6.85, 2.92], [7.55, 4.7, 5.04], [8.91, 4.48, 10.24], [5.44, 0.58, 7.99], [10.06, 8.97, 0.53], [5.29, 6.59, 10.2], [10.36, 3.8, 1.27], [1.88, 5.26, 2.23], [8.06, 0.47, 7.94], [0.89, 1.38, 6.28], [11.02, 7.87, 8.91], [1.54, 10.52, 5.06], [2.55, 7.28, 0.61], [6.2, 1.99, 1.69], [7.76, 1.46, 10.41], [9.19, 5.63, 2.75], [3.11, 0.42, 1.22], [9.73, 10.75, 9.74], [10.41, 6.36, 0.31], [8.81, 9.97, 5.2], [6.75, 9.67, 6.71], [8.07, 7.33, 1.17], [1.39, 6.45, 4.54], [5.46, 8.75, 4.1], [3.21, 5.1, 9.6], [5.45, 10.08, 1.24], [1.05, 7.86, 6.59], [3.12, 11.01, 7.15], [7.16, 4.7, 1.34], [3.27, 8.22, 5.14], [5.24, 4.82, 7.68], [6.65, 9.74, 9.39], [2.56, 8.42, 8.66], [9.89, 2.19, 9.01], [4.0, 2.24, 5.63], [2.03, 1.8, 3.81], [5.52, 3.78, 10.41], [3.11, 6.13, 6.65], [0.08, 4.24, 3.8], [5.22, 7.53, 7.53], [8.7, 2.47, 5.97], [10.52, 0.91, 4.09], [3.43, 2.31, 8.43]], "Si": [[6.69, 10.64, 8.09], [10.32, 4.8, 10.99], [2.35, 0.38, 10.86], [1.6, 10.98, 6.64], [3.07, 6.21, 1.63], [3.24, 2.77, 4.35], [3.96, 8.28, 3.63], [4.74, 6.11, 6.91], [9.32, 7.58, 0.16], [5.61, 1.82, 3.18], [3.86, 0.75, 8.36], [1.48, 5.04, 3.77], [7.93, 3.14, 4.74], [9.58, 7.27, 8.38], [6.88, 6.17, 4.8], [9.88, 4.17, 2.81], [10.62, 10.39, 11.05], [7.76, 5.99, 2.05], [8.14, 8.85, 6.11], [0.95, 0.94, 4.65], [1.11, 8.58, 8.05], [2.19, 7.12, 5.76], [4.17, 10.62, 2.06], [4.66, 5.15, 10.36], [8.86, 0.98, 9.29]], "Zn": [[4.43, 3.28, 7.09], [6.86, 0.32, 0.67], [7.39, 3.45, 10.74], [2.81, 7.07, 9.87], [6.68, 9.53, 2.87], [9.13, 0.68, 5.69], [9.49, 0.37, 2.64], [6.09, 7.98, 9.33], [5.1, 8.77, 6.07], [10.91, 2.21, 10.87], [5.41, 3.8, 1.47], [2.28, 3.44, 9.65], [9.74, 4.04, 8.43]]}}, "density": {"method": "The volume that VASP's r²SCAN+rVV10 gave after the learned potential's quench.", "known_error": "It was 4% from the measured density (root mean square) in 45 oxide glasses and dense films.", "g_per_cm3": 3.14}, "thermal_conductivity": {"method": "Calculated by the harmonic theory of Allen and Feldman, in r²SCAN+rVV10 without spin, by our plane-wave PAW DFT code. That relaxed the cell's atoms again at its volume, to 0.003 eV/Å, and found its force constants by perturbation theory, at 500 eV and Γ. They were interpolated to 4×4×4 wavevectors, with the long-ranged forces of the Born charges. A mode's diffusivity sums its couplings to the others by the heat flux, and we gave that sum's delta function a Gaussian's standard deviation of 1.4 meV, which is four spacings of the lower half of the modes. The modes have Bose–Einstein statistics, and the structure is frozen at every temperature. Anharmonicity, the long free paths of sound waves, any electrons' heat and a film's interfaces are left out.", "known_error": "It usually reads low, and it failed its check on films. For about 55 bulk oxide glasses at room temperature, it gave a median 0.8 of the measured value, and 0.65 to 1.1 for eight in ten. About a quarter of those were measured as diffusivities, which we multiplied by our own heat capacities. For 19 oxide and nitride films the median was 0.8 too, but that range was 0.5 to 1.6, and it predicted the changes between one laboratory's films no better than assuming none. In–Zn and In–Ga–Zn oxides read 0.45 to 0.75, and no oxide of Hf or Zr could be checked. Other temperatures are nearly unchecked, and the cold values can be much lower still, as Si₃N₄'s was at 100 K.", "at_300_k_w_per_m_k": 0.748, "along_x_y_and_z_at_300_k_w_per_m_k": [0.778, 0.807, 0.66], "by_temperature_w_per_m_k": {"100 K": 0.382, "150 K": 0.524, "200 K": 0.623, "250 K": 0.694, "300 K": 0.748, "400 K": 0.823, "500 K": 0.87, "600 K": 0.901}}, "dielectric_response": {"method": "Perturbation theory in r²SCAN+rVV10 by our DFT code, on a shifted 2×2×2 mesh, with the ions' part from the harmonic modes at Γ. One soft mode can dominate that part in a cell.", "known_error": "These weren't themselves checked against measurements. In 356 oxide cells both constants were a median 2% above those of a method in VASP, whose static constant erred by about 25% against measured oxides. That one was 1.6 to 1.8 times too high for five of nine films with much La or Zr, and only 0.4 to 0.6 of the four highest measured constants, those of Nb₂O₅, SrTa₂O₆, LaLuO₃ and a bismuth borate.", "electronic_dielectric_constant": 2.56, "static_dielectric_constant": 7.68, "mean_born_charges_e": {"O": -1.67, "Si": 3.16, "Zn": 2.0}}, "run_times": ["r²SCAN+rVV10 relaxation, perturbation theory with a field and Allen–Feldman sums in our DFT code (101 atoms): 525 s on 16 vCPUs (AMD EPYC)."]}